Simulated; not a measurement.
{"formula": "SrFeF6", "space_group": "P-1", "property": "orbital make-up of the electronic states", "method": {"name": "r²SCAN+U (U = 2.5 eV on Fe), with Löwdin's projections of the states", "program": "our DFT code", "known_error": "In our tests on eleven compounds of Cr to Ni, VASP's U, which acts on other orbitals than our DFT code's, gave the d states 1 to 9 points more of the valence edge, in one made the lowest empty state another band's, and moved the d states' centre up by up to 0.4 eV and the anion's p down by up to 0.6 in the five where those were compared, while another choice of orbitals often changes a share by 10 to 60% of itself."}, "notes": ["Our DFT code projects the states on free atoms' orbitals, made orthogonal by Löwdin's method, and our own script averages over energy, so counts and shares are approximate.", "A shell's centre is the mean energy of the middle 80% of its filled states, over all its element's atoms, and its marks are the means around their 10% and 90% points. Its count includes its share of the bonds, so a formally empty shell has one too.", "What a shell has below the lowest energy that is counted, as in the 2s bands of N, O and F, is left out, so its count can be short.", "Energies are from the valence-band top, and states are counted down to −12 eV. A shell may have gaps between its marks, so its centre is a mean and needn't be a level. Weight in a distant band can pull a mark far out, and the centre too.", "The U lowers the filled states of the shell that it acts on and raises the empty ones, so these figures depend on its size.", "The shares of the highest filled and the lowest empty state are means over any states that are degenerate with them. Those within 0.3 eV can differ, since a flatter band nearby can outweigh that state.", "The rest of the states lies in shells that aren't named, such as most elements' outer s, or in no orbital, as between the atoms. Most metals' empty p shells aren't projected on, so their neighbours' counts and shares take in part of that weight.", "The empty d shell of Sr is projected on for the shares, and not for the counts.", "The d shell of Sr is wide enough to take in part of the neighbours' states, so its weight in the filled states can be too high.", "The remaining notes are on the crystal's structure and ground state.", "In our tests on five chlorides and bromides, the gap in r²SCAN with a U was up to 1.5 eV too narrow. We have tested no fluoride, whose gap may be several eV too narrow.", "r²SCAN+U can choose the wrong magnetic order, or give one to a crystal that really has none."], "caution": "The crystal's structure or ground state is in some doubt; see the notes after the results.", "structure": {"cell": {"a": 4.496, "b": 4.64, "c": 5.033, "alpha": 98.95, "beta": 100.94, "gamma": 96.53}, "sites": [["Sr", "1a", 0, 0, 0], ["Fe", "1h", 0.5, 0.5, 0.5], ["F", "2i", 0.1837, 0.5812, 0.2473], ["F", "2i", 0.2516, 0.1957, 0.5422], ["F", "2i", 0.4163, 0.7575, 0.8063]], "relaxed_in": "r²SCAN+U (U = 2.5 eV on Fe)", "starting_structure": "a guess, made by putting other elements into a structure that a learned potential had relaxed, and scaling its cell"}, "values": {"filled_shells": {"Fe 3d": {"electrons_per_atom": 5.4, "centre_eV": -6.0, "lower_mark_eV": -7.3, "upper_mark_eV": -2.3}, "F 2p": {"electrons_per_atom": 5.6, "centre_eV": -2.76, "lower_mark_eV": -4.9, "upper_mark_eV": -1.3}}, "shares_within_0.3_eV_of_the_valence_band_top_percent": {"F 2p": 73, "Fe 3d": 24, "Sr 4d": 1, "the rest": 2}, "shares_within_0.3_eV_of_the_conduction_band_bottom_percent": {"F 2p": 57, "Fe 3d": 39, "Sr 4d": 1, "the rest": 3}, "shares_of_the_highest_filled_state_percent": {"F 2p": 74, "Fe 3d": 24, "the rest": 1}, "shares_of_the_lowest_empty_state_percent": {"F 2p": 56, "Fe 3d": 41, "the rest": 3}, "other_spins_edge_below_the_valence_band_top_eV": 0.94, "other_spins_edge_above_the_conduction_band_bottom_eV": 1.83, "top_and_bottom_have_opposite_spins": false}, "ground_state": {"method": "r²SCAN+U", "program": "our DFT code", "energy_above_hull_meV_per_atom": 0, "magnetic_order": "ferromagnetic", "kind_of_order_is_decided_in_this_method": false}, "notes_on_the_results": {"notes": ["The remaining notes are on the crystal's structure and ground state.", "The crystal's relaxation began in space group R-3 with 8 atoms in the primitive cell, and didn't keep that symmetry.", "The magnetic order is undecided, since the lowest states are too close to rank with confidence.", "The electrons with a U may settle in several states, and this is the lowest that a search found in this cell."]}, "run_times": {"this_property": ["Our DFT code, r²SCAN+U single point with density of states, 2 runs (8 atoms, 294 k-points, 1,872-point k-mesh for the density of states, spin-polarised): 55 to 56 s each on 16 vCPUs (AMD EPYC).", "Of these, the runs added for the analysis of the shells (methods run: r²SCAN+U) used 15 vCPU-minutes.", "Of these, the runs added for the analysis of the band edges (methods run: r²SCAN+U) used 15 vCPU-minutes.", "A calculation may also rest on runs that weren't added for it."]}}